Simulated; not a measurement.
{"formula": "Tl4CeSe4", "space_group": "C2/m", "property": "refractive index and optical absorption", "method": {"name": "r²SCAN+rVV10 by independent particles, moved to HSE06's gap, without excitons, local fields, phonons or spin–orbit coupling", "program": "dft", "known_error": "In our tests on 54 crystals with direct gaps over 1.2 eV, it missed the refractive index measured below the gap by 3% on average, while Abbe numbers were about a quarter too high, and absorption near the edge was often only half the measured."}, "notes": ["The onsets share the error of HSE06's gap. In our three tests on gaps that end in an empty f level, HSE06 without spin–orbit coupling lay 0 to 1.1 eV above the measured optical gap.", "Coordinates of k are in the reciprocal axes of the conventional cell.", "The remaining notes are on the crystal's structure and ground state.", "r²SCAN leaves the 4f electron of trivalent Ce at the Fermi level, which can make an insulator a metal. A partly filled 4f shell has several states in r²SCAN, and a calculation can end in one that is up to 0.1 eV per atom above the lowest.", "Without spin–orbit coupling, a narrow gap in r²SCAN+rVV10 of a compound of Sb, Te, Hg or Tl can be too wide as well as too narrow.", "With spin–orbit coupling a gap in r²SCAN+rVV10 is usually too narrow, so it needn't be nearer the real one than the gap without."], "caution": "Some of these results are doubtful; see the notes after them.", "values": {"refractive_index_at_long_wavelengths": 3.01, "electronic_permittivity": 9.08, "refractive_index_at_589_nm": 3.72, "refractive_index_at_589_nm_by_polarisation": {"nearly perpendicular to the ab plane": 3.6, "along b": 3.69, "at 4° from a": 3.87}, "birefringence_at_long_wavelengths": 0.039, "birefringence_at_589_nm": 0.261, "abbe_number": null, "onset_of_direct_absorption_at_1_per_μm_eV": 1.68, "onset_above_band_gap_eV": 0.52, "onset_of_direct_absorption_at_10_per_μm_eV": 2.26, "direct_absorption_at_589_nm_per_μm": 7.9, "efficiency_of_an_ideal_solar_cell_0.5_μm_thick_by_direct_absorption_percent": 18.8}, "structure": {"cell": {"a": 14, "b": 4.288, "c": 10.577, "beta": 120.67}, "sites": [["Tl", "4i", 0.1868, 0, 0.7584], ["Tl", "4i", 0.4196, 0, 0.5984], ["Ce", "2a", 0, 0, 0], ["Se", "4i", 0.1731, 0, 0.2971], ["Se", "4i", 0.3913, 0, 0.0599]], "relaxed_in": "r²SCAN+rVV10", "starting_structure": "a calculated one from the Alexandria database"}, "ground_state": {"method": "r²SCAN+rVV10", "program": "dft", "energy_above_hull_meV_per_atom": 0, "magnetic_order": "none"}, "notes_on_the_results": {"notes": ["Every transition is moved up by 0.87 eV, which makes the least direct gap 1.49 eV, as in HSE06. The band gap in HSE06 is 1.16 eV, and without phonons nothing is absorbed between the two.", "The transition across r²SCAN+rVV10's least direct gap, at a point near k = (0.09, 0, −0.29), is forbidden or nearly so: its Kane energy 2|p|²/m is under 0.01 eV. The first transition at that point whose mean Kane energy is 1 eV or more lies 1.53 eV higher.", "Some polarisation reaches 1 per μm at 1.61 eV, and at 1.77 eV all of them do, a spread of 0.16 eV. The first polarisation lies along b and the last nearly perpendicular to the bc plane, 90° apart. In between, the strongest absorption falls back to 1.5 per μm, at 1.69 eV.", "Up to 8 eV, the mean ε₂, smoothed by 0.1 eV, has a peak of 16 at 4.7 eV.", "Light of 589 nm lies above the direct gap, so the index there is the real part of a complex one, which we haven't tested and which can change fast with the wavelength. The mean index rises by 0.0663 from 656 to 486 nm, for an Abbe number of 40.8, which doesn't count, since the crystal absorbs at or near those wavelengths.", "Sunlight (AM1.5G) offers 41.8 mA/cm² above the band gap of 1.16 eV, of which a film 500 nm thick on a mirror, with no reflection at its front, absorbs 23.8 by direct transitions. With only the radiative loss of a perfect absorber with that gap, a film's efficiency would be 18.8%. With so indirect a gap a real film also absorbs with a phonon's help, as silicon does, and could be far more efficient. That is as uncertain as the absorption near the edge.", "The shift exceeds the gap that it corrects, so the strength of the absorption near the edge is uncertain. If p, d or f levels of Tl form a band edge, spin–orbit coupling mixes them, which can brighten a weak or forbidden transition, though not one that parity forbids, and can shrink the spread between polarisations. r²SCAN+rVV10 misplaces the f levels of Ce, so the transitions from or to them are unreliable.", "Spin–orbit coupling, which is left out, narrows the least direct gap by 0.15 eV, and may move the onsets by as much.", "The remaining notes are on the crystal's structure and ground state.", "Its Ce comes out tetravalent, with no moment, which is doubtful in a compound without N, O, F or Cl: in our tests Ce was trivalent in all 30 such compounds that had a gap and a measured structure, though most of their formulas ask for that. So the real crystal, if it exists, may have moments on Ce, and then a narrower gap or none, whatever the method's usual error."]}, "run_times": {"this_property": ["HSE06 single point with band energies (9 atoms, 81 k-points, bands at 9 k-points): 3.5 min on 16 vCPUs (AMD EPYC).", "r²SCAN+rVV10 single point with independent-particle optics (9 atoms, 120 k-points, 60-point k-mesh for the optics, 125 bands, k·p interpolation between the k-points): 98 s on 4 vCPUs (Intel Xeon).", "r²SCAN+rVV10 single point with independent-particle optics (9 atoms, 120 k-points, 1 k-point for the optics, 27 empty bands): 1.8 min on 4 vCPUs (Intel Xeon).", "Together these used 70 vCPU-minutes."]}}